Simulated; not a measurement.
{"formula": "SrMgSn(PO4)2", "space_group": "P-1", "property": "spin–orbit splittings at the band edges", "method": {"name": "r²SCAN with spin–orbit coupling", "program": "dft", "known_error": "In our tests on 11 semiconductors with no atom heavier than tellurium, r²SCAN's split-off energies were typically 5% under the measured ones (in Carrier and Wei, arXiv:cond-mat/0403409), while its gaps are usually too narrow, and its spin splittings have had only one test against measurement (Sakano et al., arXiv:1205.3005)."}, "notes": ["The bands, and so the gap, were made self-consistent with spin–orbit coupling, with no atom moved.", "The crystal has an inversion, which with time reversal keeps every level twofold, so no band's spins are split.", "Coordinates of k are in the reciprocal axes of the conventional cell.", "The remaining notes are on the crystal's structure and ground state.", "The gap in r²SCAN is typically 20 to 30% too narrow, by our tests."], "caution": "The crystal's structure or ground state is in some doubt; see the notes after the results.", "structure": {"cell": {"a": 5.392, "b": 8.338, "c": 10.251, "alpha": 119.42, "beta": 107.34, "gamma": 87.21}, "sites": [["Sr", "2i", 0.107, 0.2461, 0.5052], ["Mg", "2i", 0.3831, 0.19, 0.8863], ["Sn", "2i", -0.0181, 0.716, 0.878], ["P", "2i", 0.1814, 0.7302, 0.246], ["P", "2i", 0.4484, 0.754, 0.7361], ["O", "2i", 0.0513, 0.2975, 0.8994], ["O", "2i", 0.1625, 0.9044, 0.3923], ["O", "2i", 0.1404, 0.567, 0.2745], ["O", "2i", 0.312, 0.2564, 0.3198], ["O", "2i", 0.3124, 0.9256, 0.7532], ["O", "2i", 0.2394, 0.5892, 0.6327], ["O", "2i", 0.4424, 0.7242, 0.2132], ["O", "2i", 0.5859, 0.7683, 0.9012]], "relaxed_in": "r²SCAN", "starting_structure": "a calculated one from the Materials Project"}, "values": {"r²SCAN_gap_without_the_coupling_eV": 3.97, "r²SCAN_gap_with_the_coupling_eV": 3.95, "valence_top_at": "zone-boundary point k = (0.5, 0.5, −0.5)", "conduction_bottom_at": "zone-boundary point k = (0.5, 0.5, −0.5)", "valence_spin_splitting_meV": 0, "valence_spin_splitting_coefficient_α_eV_Å": 0, "conduction_spin_splitting_meV": 0, "conduction_spin_splitting_coefficient_α_eV_Å": 0}, "ground_state": {"method": "r²SCAN", "program": "dft", "energy_above_hull_meV_per_atom": 46, "magnetic_order": "none"}, "notes_on_the_results": {"notes": ["Without the coupling, neither edge is a threefold level that lies clear of the other bands, so no split-off energy is given.", "The remaining notes are on the crystal's structure and ground state.", "The crystal's relaxation moved far from the starting structure."]}, "run_times": {"this_property": ["r²SCAN+SOC single point with band energies (26 atoms, 36 k-points, with a search for the band edges over many further k-points): 50 s on 16 vCPUs (Intel Xeon)."]}}